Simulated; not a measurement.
{"formula": "BaCa3Mg4", "space_group": "P4/mmm", "property": "orbital make-up of the electronic states", "method": {"name": "r²SCAN, with Löwdin's projections of the states", "program": "our DFT code", "known_error": "In our tests on 61 crystals, our DFT code and VASP agreed within 0.05 eV on a centre and 1 point on a share nine times in ten, but another choice of orbitals often changes a share by 10 to 60% of itself, and typically moves a centre by 0.1 eV, or by 0.3 for an early metal's d and 0.7 for a metal's p."}, "notes": ["Our DFT code projects the states on free atoms' orbitals, made orthogonal by Löwdin's method, and our own script averages over energy, so counts and shares are approximate.", "A shell's centre is the mean energy of the middle 80% of its filled states, over all its element's atoms, and its marks are the means around their 10% and 90% points. Its count includes its share of the bonds, so a formally empty shell has one too.", "Energies are from the Fermi level, and states are counted down to −17 eV. A shell may have gaps between its marks, so its centre is a mean and needn't be a level. Weight in a distant band can pull a mark far out, and the centre too.", "Densities of states are of both spins, and are converged to about 5%, except beside narrow peaks and in dips. Those at the Fermi level are averaged over about 0.1 eV, so beside a steep edge they take in its tail.", "The empty d shells of Ba and Ca are projected on for the shares, and not for the counts.", "The d shells of Ba and Ca are wide enough to take in part of the neighbours' states, so their weight at the Fermi level can be too high.", "These states are calculated without spin–orbit coupling, which would split Ba 5p."], "caution": "Some of these results are doubtful; see the notes after them.", "structure": {"cell": {"a": 5.81, "c": 8.037}, "sites": [["Ba", "1a", 0, 0, 0], ["Ca", "1b", 0, 0, 0.5], ["Ca", "1c", 0.5, 0.5, 0], ["Ca", "1d", 0.5, 0.5, 0.5], ["Mg", "4i", 0, 0.5, 0.2709]], "relaxed_in": "r²SCAN", "starting_structure": "a calculated one from the Alexandria database"}, "values": {"filled_shells": {"Ba 5p": {"electrons_per_atom": 6.0, "centre_eV": -13.91, "lower_mark_eV": -14.0, "upper_mark_eV": -13.9}}, "states_at_the_fermi_level_per_eV_per_atom": 0.86, "mean_states_per_eV_per_atom_in_ranges_from_the_fermi_level": {"−1.5 to 0 eV": 0.62, "−0.3 to 0 eV": 0.91, "0 to 0.3 eV": 0.82, "0 to 1.5 eV": 0.67}, "shares_at_the_fermi_level_percent": {"Ca 3d": 35, "Ba 5d": 22, "the rest": 43}, "states_at_the_fermi_level_per_eV_per_atom_of_its_element": {"Ba 5d": 1.51, "Ca 3d": 0.8}}, "ground_state": {"method": "r²SCAN", "program": "our DFT code", "energy_above_hull_meV_per_atom": 49, "magnetic_order": "none"}, "notes_on_the_results": {"notes": ["Within 1.5 eV of the Fermi level the density of states, per eV and atom and averaged over about 0.1 eV, is highest (1.03) at −0.35 eV. It stays above half of that from −0.83 to +1.38 eV. Within 1.5 eV of the Fermi level it is lowest (0.32) at the lower end of that range.", "The rest of the states lies in shells that aren't named, such as most elements' outer s, or in no orbital, as between the atoms. At the Fermi level it is so large that the named shells are a poor description. Most metals' empty p shells aren't projected on, so their neighbours' counts and shares take in part of that weight."]}, "run_times": {"this_property": ["Our DFT code, r²SCAN single point with density of states, 2 runs (8 atoms, 180 k-points, 1,152-point k-mesh for the density of states): 13 to 14 s each on 16 vCPUs (AMD EPYC).", "Of these, the runs added for the analysis of the shells (methods run: r²SCAN) used 3.5 vCPU-minutes.", "Of these, the runs added for the analysis of the Fermi level (methods run: r²SCAN) used 3.7 vCPU-minutes.", "A calculation may also rest on runs that weren't added for it."]}}